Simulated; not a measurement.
{"formula": "Ag2SbAsTe4", "space_group": "P2/m", "property": "optical response and colour of a metal", "method": {"name": "r²SCAN+rVV10", "program": "dft", "known_error": "In our tests on 21 metals, its reflectance near 633 nm missed the measured one by 4 percentage points in the median, but by 19 to 28 in copper, TiN and AuAl₂, and in an earlier test by 38 in VN."}, "notes": ["The spectrum is that of independent particles, without local fields or spin–orbit coupling. The free electrons' damping isn't calculated, but taken as 0.1 eV. The transitions between bands are smeared by 0.1 eV, and their lifetimes, which would smooth peaks and dips, are left out.", "A reflectance is a flat surface's at normal incidence, and the colour is that of its mirror reflection in daylight. They and ε are means over polarisations. The film is free-standing and has that mean ε, and the sunlight is AM1.5G. The sphere is far smaller than the wavelength, and a value for a range is a mean over photon energy.", "r²SCAN+rVV10 puts the filled d bands of Ag too high, so any transitions from them begin too low, in a true metal by some tenths of an eV.", "The lowest plasmon is taken as the first energy at which ε₁ rises through zero with an ε₂ under 2, or under 5 if that zero is sharp. The strongest peak of energy loss can lie far higher. Over 8 eV ε₁ often grazes zero, so the plasmon can be many eV wide, and another zero could have counted. Its energy hasn't been tested against measurement."], "values": {"unscreened_plasma_energy_of_free_electrons_eV": 3.19, "least_unscreened_plasma_energy_over_polarisations_eV": 3.09, "polarisation_of_plasmon_and_onset": "none, as they are those of the mean ε", "lowest_plasmon_eV": 15.86, "interband_onset_eV": null, "reflectance_percent": {"450 nm": 79, "550 nm": 77, "633 nm": 74, "650 nm": 73}, "permittivity_at_633_nm": {"ε1": -9.6, "ε2": 75}, "interband_ε2": {"0.5 eV": 14, "0.75 eV": 8.7, "1 eV": 23, "1.25 eV": 47, "1.5 eV": 55, "2 eV": 71, "3 eV": 12, "5 eV": 1.7}, "plasmonic_quality_−ε1/ε2_at_633_nm": 0.13, "colour_CIELAB": {"L*": 90, "a*": -1, "b*": -2, "C*": 2}, "sunlight_absorbed_by_an_opaque_piece_percent": 31, "daylight_through_a_10_nm_film_percent": 6, "width_of_hyperbolic_range_eV": 0.0, "absorption_of_a_small_sphere_in_water_um2_per_um3": {"400 to 700 nm": 5.7, "700 to 1350 nm": 1.5}, "mean_interband_ε2_from_800_to_2500_nm": 29}, "structure": {"cell": {"a": 7.266, "b": 4.238, "c": 7.316, "beta": 109.84}, "sites": [["Ag", "1a", 0, 0, 0], ["Ag", "1f", 0, 0.5, 0.5], ["Sb", "1e", 0.5, 0.5, 0], ["As", "1g", 0.5, 0, 0.5], ["Te", "2m", 0.2431, 0, 0.7387], ["Te", "2n", 0.2493, 0.5, 0.2582]], "relaxed_in": "r²SCAN+rVV10", "starting_structure": "a calculated one from the Alexandria database"}, "ground_state": {"method": "r²SCAN+rVV10", "program": "dft", "energy_above_hull_meV_per_atom": 29, "magnetic_order": "none"}, "notes_on_the_results": {"notes": ["The free electrons' plasma energy is 3.19 eV (3.3 at 25° from a, 3.2 along b and 3.1 at 45° from c). The mean ε₁ first rises through zero at 0.46 eV, but with an ε₂ of 24 that is too damped to count as a plasmon. The lowest zero that is sharp, or has little loss, is the plasmon at 15.86 eV.", "Up to 8 eV, the mean ε₂ of the transitions between bands has local peaks of 15 at 0.5 eV, 77 at 1.9 eV, 3.6 at 6.3 eV and 5.0 at 7.5 eV. It is already over 1 at 0.3 eV, the lowest energy that is looked at, so no onset is given. A clear window, in which it stays under 1 just above the plasmon, is looked for only where the plasmon lies under 5 eV.", "Between 0.5 and 5 eV, a small sphere of it in water absorbs with its most prominent peak at 4.85 eV, where its cross-section for each volume is 284 μm² per μm³ and ε is −3.1 + 1.6i for the polarisation that absorbs most. The sphere's plasmon needs ε₁ near −3.5 and a small ε₂.", "From 6.59 eV to 7.06 eV, ε₁ is negative for one polarisation and positive for another, and that is the widest of several such stretches. But to count as hyperbolic it has to be larger in size than ε₂ in both, and no such range is 0.05 eV wide. Within that stretch it comes nearest at 6.74 eV, where ε is −0.66 + 3.0i along b and 0.61 + 2.8i perpendicular to the bc plane."]}, "run_times": {"this_property": ["r²SCAN+rVV10 single point with independent-particle optics (8 atoms, 288 k-points, 72-point k-mesh for the optics, 127 bands, k·p interpolation between the k-points): 34 s on 16 vCPUs (AMD EPYC)."]}}